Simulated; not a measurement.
{"formula": "Mo5P4", "space_group": "I4/m", "property": "orbital make-up of the electronic states", "method": {"name": "r²SCAN, with Löwdin's projections of the states", "program": "our DFT code", "known_error": "In our tests on 61 crystals, our DFT code and VASP agreed within 0.05 eV on a centre and 1 point on a share nine times in ten, but another choice of orbitals often changes a share by 10 to 60% of itself, and typically moves a centre by 0.1 eV, or by 0.3 for an early metal's d and 0.7 for a metal's p."}, "notes": ["Our DFT code projects the states on free atoms' orbitals, made orthogonal by Löwdin's method, and our own script averages over energy, so counts and shares are approximate.", "A shell's centre is the mean energy of the middle 80% of its filled states, over all its element's atoms, and its marks are the means around their 10% and 90% points. Its count includes its share of the bonds, so a formally empty shell has one too.", "Energies are from the Fermi level, and states are counted down to −17 eV. A shell may have gaps between its marks, so its centre is a mean and needn't be a level. Weight in a distant band can pull a mark far out, and the centre too.", "Densities of states are of both spins, and are converged to about 5%, except beside narrow peaks and in dips. Those at the Fermi level are averaged over about 0.1 eV, so beside a steep edge they take in its tail.", "The rest of the states lies in shells that aren't named, such as most elements' outer s, or in no orbital, as between the atoms. Most metals' empty p shells aren't projected on, so their neighbours' counts and shares take in part of that weight."], "values": {"filled_shells": {"Mo 4d": {"electrons_per_atom": 5.4, "centre_eV": -3.25, "lower_mark_eV": -7.0, "upper_mark_eV": -0.9}, "P 3p": {"electrons_per_atom": 3.4, "centre_eV": -4.42, "lower_mark_eV": -6.4, "upper_mark_eV": -2.0}}, "states_at_the_fermi_level_per_eV_per_atom": 0.36, "mean_states_per_eV_per_atom_in_ranges_from_the_fermi_level": {"−1.5 to 0 eV": 0.47, "−0.3 to 0 eV": 0.38, "0 to 0.3 eV": 0.38, "0 to 1.5 eV": 0.57}, "shares_at_the_fermi_level_percent": {"Mo 4d": 84, "P 3p": 11, "the rest": 6}, "states_at_the_fermi_level_per_eV_per_atom_of_its_element": {"Mo 4d": 0.54, "P 3p": 0.087}}, "structure": {"cell": {"a": 9.369, "c": 3.205}, "sites": [["Mo", "2a", 0, 0, 0], ["Mo", "8h", 0.2939, 0.3795, 0], ["P", "8h", 0.0583, 0.2799, 0]], "relaxed_in": "r²SCAN", "starting_structure": "a calculated one from the Alexandria database"}, "ground_state": {"method": "r²SCAN", "program": "our DFT code", "energy_above_hull_meV_per_atom": 56, "magnetic_order": "none"}, "notes_on_the_results": {"notes": ["Within 1.5 eV of the Fermi level the density of states, per eV and atom and averaged over about 0.1 eV, is highest (0.92) at the upper end of that range. Within 1.5 eV of the Fermi level it is lowest (0.32) at −0.35 eV."]}, "run_times": {"this_property": ["Our DFT code, r²SCAN single point with density of states (9 atoms, 12×12×12 k-mesh, 22×22×22 k-mesh for the density of states): 1.8 min on 16 vCPUs (Intel Xeon)."]}}